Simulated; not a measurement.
{"formula": "Co3C", "space_group": "Pnma", "property": "magnetic moments under pressure", "method": {"name": "r²SCAN, from cells of slightly less and more volume with the shape and atoms relaxed, at 0 K", "program": "dft", "known_error": "In our tests of r²SCAN on three strongly magnetic metals, the net moment's fall with pressure was within 12% of the measured one in two of them, but three times too small in YFe₂, and in 29 crystals whose d ln m/d ln V was 1 or more, another meta-GGA found no magnetic order in half, and typically differed by a factor of two in the rest."}, "notes": ["The remaining notes are on the crystal's structure and ground state.", "r²SCAN puts the magnetic metals Cr, Fe and Co too low in energy beside many of their compounds, so one that has been made can seem unstable, most of all where that element is among its competing phases.", "r²SCAN can give a metal moments that are too large, or that the real one lacks, and can choose the wrong order."], "caution": "The crystal's structure or ground state is in some doubt; see the notes after the results.", "values": {"log_moment_slope_with_log_volume": 1.0, "hydrostatic_bulk_modulus_GPa": 249}, "measured": ["Measured: bulk modulus 237 GPa (synchrotron XRD in a diamond anvil cell)."], "structure": {"cell": {"a": 4.898, "b": 6.645, "c": 4.432}, "sites": [["Co", "4c", 0.0361, 0.25, 0.1594], ["Co", "8d", 0.1822, 0.0695, 0.6657], ["C", "4c", 0.3795, 0.25, 0.9444]], "relaxed_in": "r²SCAN", "starting_structure": "a calculated one from the Materials Project"}, "ground_state": {"method": "r²SCAN", "program": "dft", "energy_above_hull_meV_per_atom": 234, "magnetic_order": "ferromagnetic"}, "notes_on_the_results": {"notes": ["With 2% less and more volume (steps of 0.02 in ln V), and the shape and atoms relaxed, in the same magnetic order, the pressure changes by +5.22 and −4.73 GPa, which is a bulk modulus of 249 GPa. Each 1% of volume changes a by 0.27%, b by 0.40% and c by 0.34%.", "The integral of the spin density's size, which is 1.13 μB per atom, changes by −2.03% when squeezed and by +1.98% when stretched, so d ln m/d ln V is 1.00. The net moment changes by −0.076 and +0.074 μB per formula unit.", "The remaining notes are on the crystal's structure and ground state.", "Learned potentials relaxed some other structures of this formula and put them higher, and DFT didn't calculate them, so one may still be lower."]}, "run_times": {"this_property": ["r²SCAN relaxation in a fixed cell, 6 runs (16 atoms, 640 k-points, spin-polarised): from 40 s (3 steps) to 82 s (4 steps) on 16 vCPUs (AMD EPYC), summing to 5.5 min."]}}